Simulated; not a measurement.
{"formula": "URu2Zn20", "space_group": "Fd-3m", "property": "magnetic ground state among collinear orders", "method": {"name": "r²SCAN", "program": "dft", "known_error": "On compounds of Ce, Yb and the actinides in our tests, it told rightly whether a magnet has a net moment or is an antiferromagnet in 29 of 41, and gave moments to 30 of 43 that have no magnetic order. Its competing phases and elements may have used any of our builds. Put on one zero, their energies agreed within 0.13 meV per atom in nine of ten, but about one magnetic run in fifty ended in another state."}, "notes": ["The moments are spins alone, and a site's is that within a sphere whose radius is about 0.4 of its atom's shortest bond.", "A label such as Zn1 counts that element's sites, in the structure's order.", "The values with spin–orbit coupling rest on a further run, with no atom moved and the spins started along c. All the others leave it out. A small change in an actinide's spin doesn't show that the coupling matters little.", "The polarisation is averaged over about 0.1 eV.", "A partly filled 5f shell has several states in r²SCAN, and a calculation can end in one that is up to 0.1 eV per atom above the lowest, with another gap and another ranking of the magnetic orders. In our tests, r²SCAN's volumes for metals with moments on uranium ran from 4% too small to 7% too large.", "The moments on uranium are the spins alone, without the orbital moment, which opposes the spin and is usually as large or larger. The real moments on uranium, and their order, may be quite different, and in many such metals they vanish.", "DFT can miss strong correlation in the 5f bands of uranium, so the real states at the Fermi level may be quite different.", "r²SCAN can give a metal moments that are too large, or that the real one lacks, and can choose the wrong order."], "caution": "Some of these results are doubtful; see the notes after them.", "structure": {"origin_choice": 2, "cell": {"a": 14.106}, "sites": [["U", "8a", 0.125, 0.125, 0.125], ["Ru", "16d", 0.5, 0.5, 0.5], ["Zn", "16c", 0, 0, 0], ["Zn", "48f", 0.4885, 0.125, 0.125], ["Zn", "96g", 0.0593, 0.0593, 0.3255]], "relaxed_in": "r²SCAN", "starting_structure": "a calculated one from the Materials Project"}, "values": {"magnetic_order": "ferromagnetic", "kind_of_order_is_decided_in_this_method": false, "net_moment_μB_per_formula_unit": 2.27, "magnetisation_T": 0.075, "site_moments_μB": {"U": 2.31, "Ru": -0.12, "Zn1": [0.05, 0.0]}, "spin_polarisation_at_fermi_level_percent": 24, "with_spin_orbit": {"sizes_of_spin_moments_μB": {"U": 2.11}, "net_spin_moment_μB_per_formula_unit": 2.28}, "without_it_on_the_same_k_points": {"sizes_of_spin_moments_μB": {"U": 2.31}, "net_spin_moment_μB_per_formula_unit": 2.49}, "list_of_orders_from_another_structure_or_filling": [{"order": "spins opposed in 3/4 of the U–U pairs at 6.11 Å", "energy_meV_per_magnetic_atom": -89}, {"order": "spins opposed in half of the U–U pairs at 6.11 Å", "energy_meV_per_magnetic_atom": -86}, {"order": "spins opposed in 1/4 of the U–U pairs at 6.11 Å", "energy_meV_per_magnetic_atom": -28}, {"order": "parallel spins", "energy_meV_per_magnetic_atom": 0}, {"order": "spins opposed in all of the U–U pairs at 6.11 Å", "energy_meV_per_magnetic_atom": 49}]}, "measured": ["Measurements find no magnetic order (quoted by Wang et al., arXiv:1008.2235, 2010)."], "ground_state": {"method": "r²SCAN", "program": "dft", "energy_above_hull_meV_per_atom": 6}, "notes_on_the_results": {"notes": ["By their coarse meshes of k-points, the list's energies can be several meV off.", "The magnetic order is undecided, since an order that lay near or below parallel spins in rougher runs has no final run on this structure. The values are for the lowest that has one.", "This is the lowest state found from six collinear starts. The list's distances and energies, per U, are from rougher runs with fewer k-points, on the structure to which parallel spins first relaxed. With the two compared states relaxed and with the full k-points, the best other state lies 21 meV per U higher. The list leaves out the state without moments, which lies at +830.", "Parallel spins gain 131 meV per U by a distortion that changes the crystal's symmetry, to which an opposed order led. Much of that gain may come from another filling of the f orbitals, and not from the atoms' moves.", "A distortion to a lower symmetry shifts atoms by up to 0.02 Å, which is averaged out in the structure that is given.", "Another order, which lay 28 meV per U below parallel spins in the rougher runs, has no final run on this state's structure. So their lead may be smaller.", "The list is from before parallel spins gained 131 meV per U, so its differences hold much of that gain, and aren't couplings of the spins."]}}